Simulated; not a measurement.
{"formula": "KGdAuSe3", "space_group": "Cmcm", "property": "Mössbauer parameters", "of": {"nucleus": "155Gd"}, "method": {"name": "r²SCAN+rVV10", "program": "dft", "known_error": "In our tests its isomer shifts missed 17 measured ones by 0.02 mm/s on average, of a range of 0.7."}, "notes": ["The parameters are for atoms at rest. Velocities are for the γ ray of 86.5 keV. The coupling is eQVzz, for the ground level's tabulated quadrupole moment Q of +1270 mb (Stone, IAEA, INDC(NDS)-0833, 2021).", "The isomer shift is against a source in SmPd₃, from the density at the nucleus by a straight line that is fitted to the measured shifts of 17 sites. Thirteen of those sites are in closely related silicides, and none is in an oxide. In our tests on three metals, Vzz was 0.4 to 1.6 times the measured one.", "Spin–orbit coupling is left out, which can move the gradients at and beside Gd and Au. In our tests it moved some heavy elements' by next to nothing, and Bi's in Bi₂Se₃ by over half.", "The gradients are those of the magnetic state, whose order, uneven filling of the orbitals or slight distortion can give a site a gradient or an asymmetry that the structure's symmetry forbids."], "caution": "The crystal's structure or ground state is in some doubt; see the notes after the results.", "values": {"sites": {"Gd": {"isomer_shift_mm_per_s": 0.55, "quadrupole_coupling_mm_per_s": 2.54, "Vzz_1e21_V_per_m2": 5.77, "asymmetry": 0.42, "Vzz_axis": "at 71° to its shortest bond (to Se)"}}}, "structure": {"cell": {"a": 4.094, "b": 14.841, "c": 10.622}, "sites": [["K", "4c", 0, 0.2454, 0.25], ["Gd", "4a", 0, 0, 0], ["Au", "4c", 0, 0.5304, 0.25], ["Se", "4c", 0, 0.9199, 0.25], ["Se", "8f", 0, 0.3673, 0.5557]], "relaxed_in": "r²SCAN+rVV10", "starting_structure": "a guess, made by putting other elements into a structure that a learned potential had relaxed, and scaling its cell"}, "ground_state": {"method": "r²SCAN+rVV10", "program": "dft", "energy_above_hull_meV_per_atom": 124, "magnetic_order": "ferromagnetic", "kind_of_order_is_decided_in_this_method": false}, "notes_on_the_results": {"notes": ["No hyperfine field is given, since in our tests at Eu and Gd its contact part was 3 to 8 times the whole measured field.", "The remaining notes are on the crystal's structure and ground state.", "The magnetic order is undecided, since the lowest states are too close to rank with confidence.", "r²SCAN+rVV10 can choose the wrong magnetic order in a metal."]}, "run_times": {"this_property": ["r²SCAN+rVV10 single point with electric field gradients, 2 runs (12 atoms, spin-polarised): 1.9 min (288 k-points) and 3.1 min (648 k-points) on 16 vCPUs (Intel Xeon)."]}}